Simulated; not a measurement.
{"material": "amorphous Al₅₆Si₃₀P₁₄ oxide", "nominal_atomic_percent": {"Al": 20.07, "O": 64.16, "P": 5.02, "Si": 10.75}, "how_its_cells_were_made": "The learned potential PET-MAD-S 1.6 cooled 6 melts of about 101 atoms (starting temperature 3900 to 4300 K) at 86 to 94 K/ps, with its pressure corrected to DFT's, to 45% of their starting temperature, and then to 300 K in a few ps. VASP, in r²SCAN+rVV10 without spin, then relaxed each glass's atoms and volume at 0 K. Springs kept the hot anions from pairing. So fast a quench leaves more disorder than a real glass has, and the composition may really crystallise or unmix.", "cell": "Number 1 of 6. One cell's values scatter about the glass's.", "atoms_in_the_cell": {"Al": 21, "O": 66, "P": 5, "Si": 11}, "structure": {"method": "A learned potential's quench, last relaxed in r²SCAN+rVV10 by our DFT code.", "cubic_cell_side_angstrom": 11.108, "positions_angstrom": {"Al": [[8.66, 7.52, 7.07], [7.51, 8.63, 0.82], [7.05, 5.46, 0.97], [1.43, 5.42, 0.81], [6.32, 3.74, 7.54], [0.11, 7.24, 8.54], [0.72, 2.58, 2.29], [1.77, 2.97, 5.33], [9.52, 2.68, 0.79], [1.66, 9.65, 9.45], [3.1, 6.06, 4.28], [11.09, 6.8, 2.93], [5.31, 7.52, 2.6], [1.95, 8.75, 3.87], [0.89, 0.33, 0.71], [0.14, 9.69, 6.47], [6.47, 10.97, 9.81], [10.68, 8.21, 0.3], [1.55, 0.41, 3.99], [1.67, 0.65, 7.21], [4.98, 8.7, 10.09]], "O": [[1.57, 6.8, 7.73], [0.89, 2.23, 4.09], [7.89, 4.29, 6.94], [7.41, 10.07, 1.82], [10.44, 5.4, 3.62], [10.06, 8.24, 2.97], [3.41, 7.03, 5.72], [5.17, 8.83, 3.71], [1.38, 8.58, 5.74], [7.96, 0.04, 8.91], [4.84, 10.03, 6.08], [9.74, 10.14, 5.7], [9.02, 8.24, 0.16], [7.98, 2.02, 0.62], [1.62, 6.98, 3.67], [10.28, 4.09, 6.32], [2.91, 4.34, 4.88], [5.88, 1.38, 10.39], [9.03, 6.24, 5.88], [5.32, 7.18, 9.31], [5.33, 2.99, 4.08], [6.22, 3.99, 0.47], [1.06, 0.09, 5.7], [7.31, 6.21, 10.51], [0.21, 6.72, 1.17], [10.26, 8.19, 7.42], [6.82, 2.14, 7.84], [8.51, 4.09, 4.56], [6.8, 7.17, 1.72], [11.03, 1.81, 0.67], [8.24, 4.94, 2.09], [0.99, 2.41, 6.95], [4.98, 3.89, 6.49], [10.71, 3.42, 8.86], [7.72, 8.84, 6.45], [11.04, 9.86, 1.09], [9.58, 11.03, 2.91], [2.99, 10.18, 4.16], [7.42, 1.33, 3.37], [7.66, 9.99, 4.31], [3.28, 0.41, 7.72], [1.46, 4.11, 1.89], [3.1, 8.9, 7.75], [7.64, 0.25, 6.32], [7.52, 6.85, 8.16], [6.06, 4.9, 8.79], [3.24, 2.02, 5.49], [6.46, 9.41, 10.7], [10.22, 5.87, 9.06], [4.36, 6.21, 3.14], [5.13, 0.4, 3.93], [4.62, 8.11, 0.97], [2.34, 8.71, 1.85], [0.67, 9.94, 3.59], [5.49, 1.85, 1.73], [5.13, 10.06, 8.81], [1.73, 11.03, 10.43], [9.98, 3.09, 2.48], [0.53, 8.3, 9.9], [3.12, 8.75, 10.43], [1.61, 0.9, 2.24], [9.71, 4.2, 10.93], [0.81, 10.37, 8.01], [0.99, 4.85, 10.31], [2.75, 6.55, 0.51], [9.49, 1.7, 7.39]], "P": [[3.09, 8.01, 0.74], [8.88, 4.73, 5.91], [6.56, 6.27, 9.19], [8.22, 10.07, 5.73], [10.67, 4.62, 9.84]], "Si": [[10.5, 9.74, 2.65], [10.57, 2.86, 7.37], [7.96, 10.95, 2.99], [5.83, 1.68, 3.26], [4.14, 10.2, 7.52], [4.25, 3.27, 5.25], [4.6, 10.1, 4.46], [2.41, 7.73, 6.74], [9.3, 4.42, 3.12], [6.39, 2.38, 0.45], [7.98, 1.08, 7.71]]}}, "density": {"method": "The volume that VASP's r²SCAN+rVV10 gave after the learned potential's quench.", "known_error": "It was 4% from the measured density (root mean square) in 45 oxide glasses and dense films.", "g_per_cm3": 2.53}, "thermal_conductivity": {"method": "Calculated by the harmonic theory of Allen and Feldman, in r²SCAN+rVV10 without spin, by our plane-wave PAW DFT code. That relaxed the cell's atoms again at its volume, to 0.003 eV/Å, and found its force constants by perturbation theory, at 500 eV and Γ. They were interpolated to 4×4×4 wavevectors, with the long-ranged forces of the Born charges. A mode's diffusivity sums its couplings to the others by the heat flux, and we gave that sum's delta function a Gaussian's standard deviation of 1.5 meV, which is four spacings of the lower half of the modes. The modes have Bose–Einstein statistics, and the structure is frozen at every temperature. Anharmonicity, the long free paths of sound waves, any electrons' heat and a film's interfaces are left out.", "known_error": "It usually reads low, and it failed its check on films. For about 55 bulk oxide glasses at room temperature, it gave a median 0.8 of the measured value, and 0.65 to 1.1 for eight in ten. About a quarter of those were measured as diffusivities, which we multiplied by our own heat capacities. For 19 oxide and nitride films the median was 0.8 too, but that range was 0.5 to 1.6, and it predicted the changes between one laboratory's films no better than assuming none. In–Zn and In–Ga–Zn oxides read 0.45 to 0.75, and no oxide of Hf or Zr could be checked. Other temperatures are nearly unchecked, and the cold values can be much lower still, as Si₃N₄'s was at 100 K.", "at_300_k_w_per_m_k": 0.953, "along_x_y_and_z_at_300_k_w_per_m_k": [0.782, 1.03, 1.04], "by_temperature_w_per_m_k": {"100 K": 0.45, "150 K": 0.644, "200 K": 0.781, "250 K": 0.88, "300 K": 0.953, "400 K": 1.05, "500 K": 1.11, "600 K": 1.15}}, "dielectric_response": {"method": "Perturbation theory in r²SCAN+rVV10 by our DFT code, on a shifted 2×2×2 mesh, with the ions' part from the harmonic modes at Γ. One soft mode can dominate that part in a cell.", "known_error": "These weren't themselves checked against measurements. In 356 oxide cells both constants were a median 2% above those of a method in VASP, whose static constant erred by about 25% against measured oxides. That one was 1.6 to 1.8 times too high for five of nine films with much La or Zr, and only 0.4 to 0.6 of the four highest measured constants, those of Nb₂O₅, SrTa₂O₆, LaLuO₃ and a bismuth borate.", "electronic_dielectric_constant": 2.37, "static_dielectric_constant": 5.76, "mean_born_charges_e": {"Al": 2.71, "O": -1.65, "P": 3.51, "Si": 3.14}}, "run_times": ["r²SCAN+rVV10 relaxation, perturbation theory with a field and Allen–Feldman sums in our DFT code (103 atoms): 391 s on 16 vCPUs (AMD EPYC)."]}